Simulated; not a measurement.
{"formula": "VCoRhZn", "space_group": "F-43m", "property": "altermagnetism and spin splitting", "method": {"name": "r²SCAN", "program": "dft", "known_error": "Its classing of a given order agreed with a second analysis for all 137 antiferromagnets in our tests, so it is as sure as the calculated order and structure."}, "notes": ["The remaining notes are on the crystal's structure and ground state.", "r²SCAN puts the magnetic metals Cr, Fe and Co too low in energy beside many of their compounds, so one that has been made can seem unstable, most of all where that element is among its competing phases.", "r²SCAN can give a metal moments that are too large, or that the real one lacks, and can choose the wrong order."], "caution": "The crystal's structure or ground state is in some doubt; see the notes after the results.", "structure": {"cell": {"a": 5.87}, "sites": [["V", "4a", 0, 0, 0], ["Co", "4c", 0.25, 0.25, 0.25], ["Rh", "4d", 0.75, 0.75, 0.75], ["Zn", "4b", 0.5, 0.5, 0.5]], "relaxed_in": "r²SCAN", "starting_structure": "a calculated one from the Open Quantum Materials Database"}, "values": {"is_altermagnet": false, "largest_spin_moment_within_a_sphere_μB": 1.55}, "ground_state": {"method": "r²SCAN", "program": "dft", "energy_above_hull_meV_per_atom": 26, "magnetic_order": "antiferromagnetic"}, "notes_on_the_results": {"notes": ["In the calculated order, spins are opposed in 2/3 of the Co–Co pairs at 4.15 Å and in none at 5.87 Å. The real crystal's pattern can be another.", "It isn't an altermagnet, since a translation takes one spin's atoms to the other's, which makes the two spins' bands the same at every k-point. None of the orders that were searched is one.", "The remaining notes are on the crystal's structure and ground state.", "In its magnetic order, a distortion strains the crystal by up to 0.3%, which is averaged out in the structure that is given."]}}